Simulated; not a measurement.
{"material": "amorphous Si₀.₉Zn₀.₁O₁.₉ on GaN", "family": "amorphous insulators on GaN and silicon carbide", "design": {"channel": "GaN", "host": "Si", "guest": "Zn", "share": 0.1, "nitrogen": 0}, "what": "one cell of amorphous Si₀.₉Zn₀.₁O₁.₉", "formula": "Zn4O76Si36", "method": "Quenched from the melt with the learned potential PET-MAD, which also gave the vibrations, and relaxed with its cell in r²SCAN (our DFT code). The gap with vibrations is from one snapshot, so its difference from the gap at rest is noisy. A gap is at Γ. It passes over one filled level for every 20 anions, and up to as many empty ones that are spread over fewer than ten atoms. The optical permittivity is from r²SCAN in VASP.", "check_against_measurements": {"summary": "Barriers for holes were compared with 18 photoemission values from three groups, mostly of simple oxides on GaN. A change of insulator within one group's values was 0.63 eV off, against 1.03 eV for predicting no change, but among the metal oxides alone it was hardly better than predicting no change. Barriers for electrons failed the same check (1.6 eV off, no better than no change), and oxynitrides, the interface's own dipole and the other properties are unchecked.", "properties": {"barrier for holes": {"bar": "missed, with an error in a change of 0.63 eV, where 0.5 was allowed and predicting no change gives 1.03", "least_change_taken_as_resolved": "0.65 eV"}}, "failed": {"barrier for electrons": "an error in a change of 1.63 eV, against a bar of 0.50 and 1.60 for predicting no change"}}, "known_limit": "Against 12 measured cases on GaN and SiC, ten of this method's conduction edges were within about 0.8 eV, as often high as low. MgO's was about 3 eV too low, and that of an oxide of Al and Ti 1.5 eV too high. So a change in the barrier for electrons between insulators was no better than predicting none.", "caveats": ["By our own rule, a cell is partly crystallised if its cations' strongest Bragg peak is over half a perfect crystal's. Glassy ones have 0.15 to 0.4 of it, and some lie between.", "The hybrid's gaps of these glasses can miss those of real films by about 2 eV either way. Silica's is 9.9 eV against a measured 8.9 (Afanas'ev and Stesmans, 2000), and MgO's barriers on GaN are 2.3 eV for holes and 0.1 for electrons, against a measured 1.2 and 2.8 (Supardan and colleagues, 2019)."], "quench_ps": 13.8, "partly_crystallised": false, "density_g_cm3": 2.364, "optical_permittivity_zz": 2.153, "gap_ev": {"r2scan": 5.031, "hse06": 6.274, "dielectric_dependent_pbe0": 9.294, "dielectric_dependent_pbe0_with_vibrations": 9.291}, "cations": {"Si": {"anions_around": 4.0, "median_bond_angstrom": 1.621}, "Zn": {"anions_around": 2.75, "median_bond_angstrom": 1.883}}, "largest_force_left_ev_angstrom": 0.047, "structure_from_learned_potential": {"lattice_angstrom": [[12.07, 0.0, 0.0], [0.0, 12.07, 0.0], [0.0, 0.0, 12.07]], "sites_fractional": [["O", 0.2757, 0.335, 0.1465], ["O", 0.2613, 0.2692, 0.9319], ["O", 0.5723, 0.5046, 0.9301], ["O", 0.0139, 0.7683, 0.2281], ["Si", 0.0575, 0.4699, 0.3751], ["O", 0.5285, 0.3011, 0.3562], ["O", 0.4377, 0.8347, 0.7359], ["Si", 0.9222, 0.0539, 0.3504], ["Si", 0.0776, 0.5437, 0.9765], ["Si", 0.5885, 0.8391, 0.4581], ["O", 0.0075, 0.9574, 0.8656], ["Si", 0.7121, 0.8546, 0.832], ["Si", 0.27, 0.9304, 0.2508], ["O", 0.3851, 0.6917, 0.8834], ["Si", 0.7301, 0.087, 0.9238], ["O", 0.8044, 0.5589, 0.2271], ["Si", 0.905, 0.2079, 0.7962], ["Si", 0.504, 0.5681, 0.2383], ["Si", 0.3056, 0.1477, 0.8956], ["Si", 0.6181, 0.7983, 0.2188], ["O", 0.7728, 0.4863, 0.8341], ["O", 0.2017, 0.0627, 0.9152], ["O", 0.8932, 0.355, 0.1583], ["O", 0.6398, 0.9567, 0.4997], ["Si", 0.9803, 0.5967, 0.574], ["Si", 0.8994, 0.4696, 0.7937], ["O", 0.5, 0.1689, 0.1773], ["O", 0.7517, 0.7833, 0.2296], ["O", 0.3761, 0.7541, 0.1145], ["O", 0.259, 0.2297, 0.3389], ["O", 0.1962, 0.7792, 0.7875], ["Si", 0.9583, 0.287, 0.2521], ["O", 0.9015, 0.1238, 0.6897], ["O", 0.1949, 0.6495, 0.1828], ["O", 0.9719, 0.8924, 0.0665], ["O", 0.1663, 0.9175, 0.1657], ["Si", 0.2575, 0.6705, 0.8475], ["Si", 0.4654, 0.8004, 0.8612], ["O", 0.6934, 0.4127, 0.4706], ["O", 0.3318, 0.9701, 0.6163], ["O", 0.636, 0.1137, 0.3405], ["O", 0.8226, 0.8403, 0.9125], ["O", 0.0505, 0.5064, 0.5027], ["O", 0.4258, 0.8901, 0.955], ["O", 0.2616, 0.145, 0.5389], ["Si", 0.0363, 0.8926, 0.1817], ["O", 0.703, 0.3676, 0.255], ["O", 0.8058, 0.9895, 0.3634], ["O", 0.0255, 0.5762, 0.3022], ["O", 0.7429, 0.6446, 0.9777], ["O", 0.5621, 0.5148, 0.345], ["O", 0.3733, 0.9616, 0.1687], ["Zn", 0.7916, 0.6813, 0.1139], ["Si", 0.9099, 0.9325, 0.9558], ["O", 0.5155, 0.3092, 0.0091], ["O", 0.936, 0.2771, 0.5481], ["Zn", 0.781, 0.6625, 0.3573], ["O", 0.1422, 0.052, 0.7084], ["O", 0.2889, 0.8076, 0.3043], ["O", 0.9191, 0.5343, 0.6765], ["O", 0.999, 0.9813, 0.2725], ["Si", 0.5216, 0.175, 0.3104], ["Si", 0.0631, 0.6481, 0.1977], ["O", 0.738, 0.4402, 0.049], ["Si", 0.2578, 0.3717, 0.0168], ["O", 0.9002, 0.1747, 0.2932], ["O", 0.0834, 0.2615, 0.2135], ["O", 0.0123, 0.6, 0.082], ["O", 0.0697, 0.6889, 0.616], ["O", 0.7862, 0.191, 0.8583], ["O", 0.767, 0.137, 0.5173], ["O", 0.4131, 0.1231, 0.9734], ["O", 0.1737, 0.4231, 0.3289], ["O", 0.6778, 0.7378, 0.4665], ["Si", 0.7848, 0.4351, 0.1733], ["Si", 0.6229, 0.3962, 0.3601], ["Si", 0.2657, 0.0785, 0.6581], ["Si", 0.4354, 0.8731, 0.0872], ["O", 0.3302, 0.1417, 0.7609], ["O", 0.1371, 0.4293, 0.0113], ["Si", 0.2009, 0.3129, 0.2552], ["Si", 0.092, 0.0579, 0.8355], ["O", 0.3821, 0.6079, 0.276], ["Si", 0.5147, 0.1805, 0.0433], ["O", 0.5777, 0.6715, 0.1986], ["Si", 0.7063, 0.5228, 0.9464], ["O", 0.9618, 0.3762, 0.3556], ["O", 0.4295, 0.1139, 0.3872], ["O", 0.1775, 0.6271, 0.9443], ["Si", 0.4885, 0.4396, 0.0124], ["Zn", 0.7763, 0.7342, 0.5936], ["O", 0.6856, 0.9889, 0.8426], ["Si", 0.31, 0.7047, 0.2206], ["O", 0.2788, 0.7632, 0.5862], ["O", 0.0182, 0.1693, 0.8583], ["O", 0.2426, 0.5964, 0.7321], ["O", 0.8358, 0.0386, 0.993], ["O", 0.5985, 0.7891, 0.8716], ["O", 0.9875, 0.5217, 0.8812], ["O", 0.5678, 0.8703, 0.1168], ["Si", 0.1905, 0.7079, 0.6699], ["O", 0.7443, 0.8183, 0.7105], ["O", 0.6313, 0.1268, 0.0046], ["O", 0.5018, 0.4805, 0.1391], ["Si", 0.7075, 0.0501, 0.4328], ["Si", 0.298, 0.1245, 0.4102], ["Si", 0.8974, 0.1516, 0.5593], ["O", 0.5601, 0.8504, 0.3274], ["O", 0.2456, 0.0141, 0.3519], ["O", 0.9188, 0.3391, 0.7743], ["Zn", 0.8268, 0.359, 0.4953], ["O", 0.8806, 0.6536, 0.502], ["O", 0.3577, 0.4557, 0.9819], ["O", 0.4745, 0.8217, 0.5245], ["O", 0.9702, 0.0723, 0.4756], ["Si", 0.3811, 0.8468, 0.616]]}, "structure_after_r2scan": {"lattice_angstrom": [[11.868, -0.157, 0.293], [-0.157, 12.415, -0.495], [0.293, -0.495, 11.892]], "sites_fractional": [["O", 0.2797, 0.3227, 0.1478], ["O", 0.2575, 0.2605, 0.9312], ["O", 0.5761, 0.4978, 0.9379], ["O", 0.0113, 0.7731, 0.2362], ["Si", 0.0553, 0.4787, 0.3753], ["O", 0.5163, 0.3224, 0.3595], ["O", 0.4285, 0.8434, 0.7347], ["Si", 0.907, 0.0697, 0.3298], ["Si", 0.0863, 0.533, 0.9866], ["Si", 0.5918, 0.8428, 0.4491], ["O", 0.0137, 0.9449, 0.8697], ["Si", 0.7119, 0.8585, 0.8176], ["Si", 0.2632, 0.9354, 0.2457], ["O", 0.3933, 0.687, 0.8697], ["Si", 0.7387, 0.0798, 0.9349], ["O", 0.8134, 0.564, 0.2213], ["Si", 0.9201, 0.196, 0.7986], ["Si", 0.5049, 0.5775, 0.243], ["Si", 0.3097, 0.1426, 0.8956], ["Si", 0.6274, 0.7929, 0.2006], ["O", 0.7789, 0.4578, 0.8353], ["O", 0.2077, 0.0548, 0.9179], ["O", 0.8954, 0.359, 0.1531], ["O", 0.621, 0.9676, 0.4904], ["Si", 0.982, 0.5864, 0.593], ["Si", 0.9121, 0.4484, 0.8023], ["O", 0.4945, 0.1793, 0.1824], ["O", 0.762, 0.7832, 0.2077], ["O", 0.3818, 0.7533, 0.1168], ["O", 0.2373, 0.2404, 0.3538], ["O", 0.1962, 0.7684, 0.8089], ["Si", 0.9512, 0.2942, 0.2472], ["O", 0.9133, 0.1279, 0.6766], ["O", 0.1992, 0.6539, 0.1934], ["O", 0.9615, 0.863, 0.0597], ["O", 0.163, 0.9088, 0.1576], ["Si", 0.2623, 0.6609, 0.8452], ["Si", 0.4653, 0.7988, 0.8499], ["O", 0.6771, 0.4316, 0.4829], ["O", 0.3471, 0.9701, 0.5966], ["O", 0.6242, 0.138, 0.3543], ["O", 0.8197, 0.834, 0.8932], ["O", 0.0628, 0.5111, 0.5069], ["O", 0.4276, 0.8843, 0.9552], ["O", 0.2492, 0.1391, 0.5458], ["Si", 0.0286, 0.8861, 0.1747], ["O", 0.7033, 0.3817, 0.2616], ["O", 0.7872, 0.0076, 0.3473], ["O", 0.0257, 0.5853, 0.3144], ["O", 0.7579, 0.6326, 0.9721], ["O", 0.5654, 0.5341, 0.3488], ["O", 0.3771, 0.9604, 0.1689], ["Zn", 0.8323, 0.6766, 0.099], ["Si", 0.9078, 0.9176, 0.9548], ["O", 0.5244, 0.3075, 0.0136], ["O", 0.9115, 0.2919, 0.5542], ["Zn", 0.7557, 0.6671, 0.3326], ["O", 0.1515, 0.0246, 0.7078], ["O", 0.2826, 0.825, 0.3078], ["O", 0.9372, 0.5101, 0.6898], ["O", 0.9841, 0.9908, 0.2486], ["Si", 0.513, 0.1946, 0.3169], ["Si", 0.065, 0.6544, 0.2118], ["O", 0.7378, 0.438, 0.0508], ["Si", 0.2583, 0.3626, 0.0227], ["O", 0.885, 0.185, 0.2782], ["O", 0.0788, 0.2608, 0.2103], ["O", 0.0169, 0.603, 0.0913], ["O", 0.0612, 0.688, 0.6397], ["O", 0.8027, 0.1755, 0.8702], ["O", 0.7523, 0.1401, 0.5289], ["O", 0.417, 0.1264, 0.9719], ["O", 0.1716, 0.431, 0.3188], ["O", 0.6927, 0.7556, 0.4548], ["Si", 0.7877, 0.439, 0.1729], ["Si", 0.6149, 0.4153, 0.3672], ["Si", 0.2712, 0.0684, 0.6526], ["Si", 0.4415, 0.8681, 0.0861], ["O", 0.336, 0.1328, 0.758], ["O", 0.1398, 0.4258, 0.0288], ["Si", 0.1962, 0.3118, 0.2579], ["Si", 0.0997, 0.0417, 0.8377], ["O", 0.3881, 0.6329, 0.2892], ["Si", 0.5172, 0.1846, 0.0472], ["O", 0.587, 0.6656, 0.187], ["Si", 0.7128, 0.5124, 0.948], ["O", 0.9551, 0.3862, 0.3558], ["O", 0.4143, 0.1353, 0.3882], ["O", 0.1917, 0.6062, 0.9444], ["Si", 0.4911, 0.4326, 0.0193], ["Zn", 0.7843, 0.7336, 0.5871], ["O", 0.6849, 0.9861, 0.85], ["Si", 0.314, 0.716, 0.2291], ["O", 0.2692, 0.7704, 0.5923], ["O", 0.028, 0.1515, 0.8568], ["O", 0.2455, 0.5978, 0.7189], ["O", 0.8368, 0.024, 0.0021], ["O", 0.5999, 0.7848, 0.8495], ["O", 0.9927, 0.5066, 0.8964], ["O", 0.5762, 0.8613, 0.1055], ["Si", 0.1878, 0.7085, 0.6798], ["O", 0.7426, 0.8412, 0.6867], ["O", 0.6375, 0.1289, 0.0167], ["O", 0.4905, 0.4783, 0.1506], ["Si", 0.6905, 0.0635, 0.4324], ["Si", 0.2802, 0.1361, 0.4109], ["Si", 0.886, 0.1655, 0.5544], ["O", 0.5652, 0.8425, 0.317], ["O", 0.2292, 0.0293, 0.341], ["O", 0.9419, 0.3228, 0.7882], ["Zn", 0.8069, 0.3752, 0.5096], ["O", 0.8769, 0.6261, 0.5283], ["O", 0.3613, 0.4419, 0.9847], ["O", 0.4792, 0.8073, 0.5193], ["O", 0.9591, 0.0965, 0.4532], ["Si", 0.3814, 0.8475, 0.6106]]}, "run_times": ["r²SCAN and HSE06 on the channel's crystal in our DFT code (4 atoms): 11 s on 16 vCPUs (Intel Xeon).", "melt, quench and vibrations of the glass with PET-MAD, 6 runs (116 atoms): 1,247 to 2,965 s each on 4 vCPUs (AMD EPYC, Intel Xeon).", "r²SCAN relaxation of the glass in our DFT code, 6 runs (116 atoms): 167 to 259 s each on 16 vCPUs (AMD EPYC, Intel Xeon).", "levels of the glass in our DFT code, once with HSE06 and twice with dielectric-dependent PBE0, 6 runs (116 atoms): 216 to 389 s each on 16 vCPUs (AMD EPYC, Intel Xeon).", "melt and quench of the insulator on the channel with PET-MAD, 10 runs (299 atoms): 785 to 2,115 s each on 16 vCPUs (AMD EPYC, Intel Xeon).", "r²SCAN relaxation of the stack in our DFT code, 10 runs (389 atoms): 312 to 669 s each on 16 vCPUs (AMD EPYC, Intel Xeon)."]}